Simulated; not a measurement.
{"material": "AlN with Zn on 8.33% of the cation sites and Si on 8.33% of the cation sites, as a (0001) film at +3% biaxial strain", "series": ["AlN with 4 X on cation sites and 4 Si on cation sites, in a cell of 48 formula units, as a film at +3% strain: the element X changes", "AlN with 4 Zn on cation sites and 4 X on cation sites, in a cell of 48 formula units, as a film at +3% strain: the element X changes", "AlN with 4 Zn on cation sites and 4 Si on cation sites, in a cell of 48 formula units, as a film: the strain changes", "AlN with n Zn on cation sites and n Si on cation sites, in a cell of 48 formula units, as a film at +3% strain: the number n changes"], "method": "Plane-wave PAW DFT in our DFT code, with static nuclei, in a neutral periodic cell of 48 formula units, Al40Zn4Si4N48. Structures were searched with the learned potential PET-MAD, which also proposed the steps, and relaxed on r²SCAN+rVV10's forces at the k-point (¼, ¼, ¼). Values in r²SCAN, PBEsol and LDA are each relaxed again in that functional, on its own lattice, and HSE06's are single points on the r²SCAN+rVV10 structures. Energies, gaps and charges are taken on four k-points that include Γ, after a search for lower electronic states, which also tries spin in the main method, and in the others if the gap is narrow. A gap is between the last filled and the first empty level there, a defect's included. The smooth cutoff is centred at 570 eV, or 510 eV in HSE06. The film is a bulk cell with no surfaces, whose plane is held at this strain from the same composition's stress-free wurtzite phase (positive is tensile). Its height is free. The cations are in one fixed quasi-random arrangement. Coordinations are Hoppe's effective ones, with their weighted bond lengths. The layered structure is the wurtzite's own cell, relaxed with each column's mean buckling held at zero, so it needn't be a minimum. Two cells' levels are lined up by the mean electrostatic potential at their N atoms. There is no vibrational, surface or interface energy.", "known_errors": ["The checks against measurements give mean differences, for r²SCAN+rVV10 unless another method is named. Our marks were set beforehand. A value's is in brackets, and changes between compositions or stresses have to be within 50% of their size, with 80% going the right way.", "The lattice constant a, against AlScN and GaScN films: 0.8% off on 13 values (mark 1%); the changes are 31% off; 9 of 9 go the right way. This met our marks.", "The ratio c/a, against AlScN, AlBN, GaScN and ZnMgO films: 0.9% off on 20 values (mark 1.5%); the changes are 33% off; 12 of 12 go the right way. This met our marks.", "The HSE06 gap, against AlScN, AlBN, AlYN and ZnMgO films: 12% off on 13 values (mark 10%); the changes are 39% off; 7 of 8 go the right way. This missed our marks.", "The dopant's share past which rock salt is lower than wurtzite, against where it first appears in films: 33% off on 4 values (mark 25%). This missed our marks. It's 49% against 35 to 40% in AlScN, 37% against 58% in ZnMgO, and 19% against 30% in AlCrN.", "Other dopants weren't checked, nor the effects of vacancies or strain.", "VASP's r²SCAN+rVV10 differs by 1% on 7 energies (of 339 meV per formula unit on average).", "In undoped crystals, on 33 energies (of 350 meV per formula unit on average), the differences from the RPA are 3% for r²SCAN+rVV10, 5% for r²SCAN, 9% for PBEsol, 6% for LDA and 4% for HSE06.", "A doped cell's stress-free phases are searched twice, the second time harder. So a lower form may remain.", "Another quasi-random arrangement of the dopants changed 36 energies between phases by 5% on average, and 27 meV per formula unit at most."], "energy_over_the_wurtzite_phase_meV_per_formula_unit": {"layered hexagonal (held flat)": {"r²SCAN+rVV10": 249.1, "r²SCAN": 257.2, "PBEsol": 215.8, "LDA": 216.3, "HSE06": 249.5, "methods_agree_on_the_sign": "yes"}}, "lowest_of_these": {"r²SCAN+rVV10": "wurtzite", "r²SCAN": "wurtzite", "PBEsol": "wurtzite", "LDA": "wurtzite", "HSE06": "wurtzite"}, "changes": {"from": "AlN with Zn on 8.33% of the cation sites and Si on 8.33% of the cation sites, as a (0001) film at 0% biaxial strain", "the layered hexagonal (held flat) phase's energy over the wurtzite phase's, in meV per formula unit": {"r²SCAN+rVV10": -206.9, "r²SCAN": -202.9, "PBEsol": -199.7, "LDA": -208.5, "HSE06": -204.9, "methods_agree_on_the_sign": "yes"}, "the wurtzite phase's gap, in eV": {"r²SCAN+rVV10": -0.45, "r²SCAN": -0.45, "PBEsol": -0.44, "LDA": -0.44, "HSE06": -0.48, "methods_agree_on_the_sign": "yes"}, "the wurtzite phase's last filled and first empty levels, in eV": {"HSE06": [0.19, -0.29]}}, "phases": {"wurtzite": {"search": "PET-MAD relaxed 17 starts, of which 17 kept this phase, and r²SCAN+rVV10 refined 1.", "r²SCAN+rVV10": {"a_A": 3.194, "c_A": 4.897, "c_over_a": 1.533, "mean_u": 0.389, "least_and_most_buckling_of_a_column_A": [0.45, 0.62], "volume_per_cation_site_A3": 21.63, "by_element": {"Al": {"coordination": 3.9, "bond_A": 1.911, "bader_charge_e": 2.5}, "Zn": {"coordination": 4.0, "bond_A": 2.046, "bader_charge_e": 1.1}, "Si": {"coordination": 3.9, "bond_A": 1.799, "bader_charge_e": 3.12}, "N": {"coordination": 3.8, "bond_A": 1.905, "bader_charge_e": -2.43}}, "mean_stress_in_the_plane_GPa": 12.5}, "r²SCAN": {"a_A": 3.198, "c_A": 4.906}, "PBEsol": {"a_A": 3.202, "c_A": 4.898}, "LDA": {"a_A": 3.177, "c_A": 4.858}, "gap_eV": {"r²SCAN+rVV10": 3.4, "r²SCAN": 3.41, "PBEsol": 2.76, "LDA": 3.0, "HSE06": 4.21}}, "layered hexagonal (held flat)": {"r²SCAN+rVV10": {"a_A": 3.194, "c_A": 4.298, "c_over_a": 1.346, "mean_u": 0.5, "least_and_most_buckling_of_a_column_A": [0.0, 0.0], "volume_per_cation_site_A3": 18.98, "by_element": {"Al": {"coordination": 4.1, "bond_A": 1.89, "bader_charge_e": 2.53}, "Zn": {"coordination": 3.9, "bond_A": 1.975, "bader_charge_e": 1.14}, "Si": {"coordination": 4.1, "bond_A": 1.799, "bader_charge_e": 3.17}, "N": {"coordination": 4.0, "bond_A": 1.884, "bader_charge_e": -2.47}}, "mean_stress_in_the_plane_GPa": -13.6}, "r²SCAN": {"a_A": 3.198, "c_A": 4.307}, "PBEsol": {"a_A": 3.202, "c_A": 4.307}, "LDA": {"a_A": 3.177, "c_A": 4.264}, "gap_eV": {"r²SCAN+rVV10": 3.68, "r²SCAN": 3.69, "PBEsol": 3.02, "LDA": 3.22, "HSE06": 4.42}, "last_filled_and_first_empty_levels'_shifts_from_the_wurtzite_phase_eV": {"HSE06": [0.61, 0.82]}}}, "r²SCAN+rVV10_structure_of_the_wurtzite_phase": {"cell_A": [[9.581, 0.0, 0.0], [0.0, 11.063, 0.0], [0.0, 0.0, 9.793]], "fractional_positions": {"Al": "0.9991 0.9986 0.9992; 0.1676 0.2495 0.9978; 0.0017 0.1676 0.2493; 0.1656 0.4146 0.2492; 0.0014 0.9992 0.5010; 0.1691 0.2483 0.5022; 0.9993 0.1671 0.7506; 0.1671 0.4159 0.7478; 0.9996 0.4989 0.9959; 0.1704 0.7489 0.9972; 0.9984 0.6642 0.2504; 0.1687 0.9185 0.2510; 0.0017 0.5025 0.5023; 0.1609 0.7520 0.5025; 0.9998 0.6679 0.7515; 0.1658 0.9171 0.7524; 0.3343 0.9980 0.9958; 0.5007 0.2518 0.9993; 0.3336 0.1664 0.2502; 0.4974 0.4164 0.2449; 0.4965 0.2484 0.5031; 0.3347 0.1640 0.7516; 0.3331 0.5024 0.9980; 0.4985 0.7460 0.9952; 0.5017 0.9219 0.2513; 0.5031 0.7521 0.5008; 0.5005 0.9158 0.7530; 0.8320 0.2531 0.9965; 0.6636 0.1683 0.2513; 0.6652 0.9995 0.5001; 0.8331 0.2473 0.5007; 0.6654 0.1667 0.7512; 0.8333 0.4175 0.7488; 0.6677 0.5007 0.9950; 0.8318 0.7500 0.9965; 0.8302 0.9207 0.2529; 0.6645 0.5007 0.5009; 0.8356 0.7524 0.5017; 0.6683 0.6673 0.7488; 0.8340 0.9174 0.7510", "Zn": "0.3328 0.9995 0.5042; 0.5008 0.4156 0.7512; 0.3341 0.6689 0.7478; 0.6673 0.0007 0.9983", "Si": "0.3334 0.6608 0.2514; 0.3320 0.4974 0.5014; 0.8357 0.4172 0.2530; 0.6690 0.6645 0.2540", "N": "0.9984 0.0001 0.1944; 0.1661 0.2520 0.1928; 0.0005 0.1688 0.4425; 0.1736 0.4228 0.4427; 0.9999 0.0028 0.6948; 0.1656 0.2497 0.6956; 0.9987 0.1680 0.9467; 0.1675 0.4178 0.9446; 0.9902 0.4942 0.1967; 0.1783 0.7408 0.1986; 0.9978 0.6645 0.4413; 0.1562 0.9101 0.4391; 0.0002 0.4997 0.6939; 0.1548 0.7552 0.6917; 0.0006 0.6650 0.9502; 0.1648 0.9148 0.9495; 0.3341 0.9992 0.1929; 0.4999 0.2524 0.1957; 0.3321 0.1775 0.4395; 0.4905 0.4248 0.4415; 0.3323 0.9982 0.7105; 0.4992 0.2402 0.6921; 0.3336 0.1680 0.9475; 0.4995 0.4205 0.9636; 0.3295 0.5077 0.1974; 0.5018 0.7317 0.2004; 0.3333 0.6558 0.4354; 0.5086 0.9096 0.4393; 0.3236 0.4955 0.6751; 0.5123 0.7531 0.6882; 0.3329 0.6647 0.9545; 0.4922 0.9074 0.9468; 0.6676 0.0032 0.2066; 0.8323 0.2644 0.1966; 0.6663 0.1703 0.4444; 0.8340 0.4172 0.4334; 0.6682 0.0004 0.6948; 0.8344 0.2523 0.6927; 0.6675 0.1793 0.9429; 0.8341 0.4193 0.9432; 0.6792 0.5047 0.2008; 0.8212 0.7443 0.1970; 0.6688 0.6648 0.4326; 0.8344 0.9164 0.4459; 0.6782 0.5055 0.6881; 0.8342 0.7495 0.6937; 0.6672 0.6652 0.9445; 0.8441 0.9098 0.9424"}}, "run_times": ["one phase's search with PET-MAD, and its r²SCAN+rVV10 relaxations in our DFT code (96 atoms): 165 s on 4 vCPUs (AMD EPYC).", "one phase's search with PET-MAD, and its r²SCAN+rVV10 relaxations in our DFT code (96 atoms): 112 s on 8 vCPUs (AMD EPYC).", "one phase's r²SCAN+rVV10 relaxations in our DFT code as a clamped film, with starts and steps from PET-MAD (96 atoms): 96 s on 8 vCPUs (AMD EPYC).", "one route's r²SCAN+rVV10 relaxations and elastic bands in our DFT code, with starts and steps from PET-MAD (96 atoms): 460 s on 8 vCPUs (Intel Xeon).", "r²SCAN+rVV10 single points in our DFT code, with a search for lower electronic states and Bader charges (96 atoms): 426 s on 8 vCPUs (Intel Xeon).", "the phases, bands and saddle relaxed again in r²SCAN, in our DFT code, with steps from PET-MAD (96 atoms): 215 s on 8 vCPUs (AMD EPYC).", "r²SCAN single points in our DFT code, with a search for lower electronic states (96 atoms): 115 s on 8 vCPUs (Intel Xeon).", "the phases, bands and saddle relaxed again in PBEsol, in our DFT code, with steps from PET-MAD (96 atoms): 314 s on 8 vCPUs (Intel Xeon).", "PBEsol single points in our DFT code, with a search for lower electronic states (96 atoms): 81 s on 8 vCPUs (Intel Xeon).", "the phases, bands and saddle relaxed again in LDA, in our DFT code, with steps from PET-MAD (96 atoms): 225 s on 8 vCPUs (Intel Xeon).", "LDA single points in our DFT code, with a search for lower electronic states (96 atoms): 54 s on 8 vCPUs (Intel Xeon).", "HSE06 single points in our DFT code, with a search for lower electronic states (96 atoms): 22 s on one H100."]}